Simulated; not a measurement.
{"formula": "CaMg2Ti2O7", "space_group": "Cmc2_1", "property": "band gap under pressure", "method": {"name": "r²SCAN, from cells of slightly less and more volume with the shape and atoms relaxed, at 0 K", "program": "dft", "known_error": "In our tests of r²SCAN on nine mostly stiff crystals without moments, the gap's dE/d ln V was on average 1.0 eV from the measured one and its dE/dP 7 meV per GPa, though a soft crystal's error per GPa can be many times that."}, "notes": ["The remaining notes are on the crystal's structure and ground state.", "In a wide-gap oxide of Ti, V, Nb, Ta, Mo or W, the gap in r²SCAN is typically 0 to 15% below the measured edge of absorption, by our tests."], "caution": "Some of these results are doubtful; see the notes after them.", "structure": {"cell": {"a": 17.934, "b": 5.277, "c": 5.393}, "sites": [["Ca", "4a", 0, 0.2367, 0], ["Mg", "8b", 0.1943, 0.2155, 0.114], ["Ti", "8b", 0.109, 0.2531, 0.5596], ["O", "4a", 0, 0.329, 0.5679], ["O", "8b", 0.0895, 0.0548, 0.2451], ["O", "8b", 0.1279, 0.4316, 0.8657], ["O", "8b", 0.2092, 0.1479, 0.4969]], "relaxed_in": "r²SCAN", "starting_structure": "a calculated one from the Open Quantum Materials Database"}, "values": {"gap_slope_with_pressure_meV_per_GPa": null, "gap_slope_with_log_volume_eV": null, "least_direct_gap_slope_with_log_volume_eV": null, "hydrostatic_bulk_modulus_GPa": 170}, "ground_state": {"method": "r²SCAN", "program": "dft", "energy_above_hull_meV_per_atom": 51, "band_gap_eV": 3.02, "magnetic_order": "none"}, "notes_on_the_results": {"notes": ["With 2% less and more volume (steps of 0.02 in ln V), and the shape and atoms relaxed, the pressure changes by +3.59 and −3.20 GPa, which is a bulk modulus of 170 GPa. Each 1% of volume changes a by 0.32%, b by 0.39% and c by 0.29%.", "The r²SCAN gap changes by +32 meV when squeezed and by +5 meV when stretched. Those make no single slope. The squeezed side alone gives a dE/d ln V of −1.58 eV and the stretched side 0.24, and neither counts as a result.", "The least direct gap changes by +25 meV when squeezed and by +16 meV when stretched. Those make no single slope. The squeezed side alone gives a dE/d ln V of −1.26 eV and the stretched side 0.78, and neither counts as a result."]}, "run_times": {"this_property": ["r²SCAN relaxation in a fixed cell, 6 runs (24 atoms, 200 k-points): from 21 s (1 step) to 57 s (7 steps) on 16 vCPUs (AMD EPYC), summing to 3.9 min.", "r²SCAN single point with band energies, 3 runs (24 atoms, 36 k-points, bands at 34 k-points): 9 to 11 s each on 16 vCPUs (AMD EPYC), summing to 30 s.", "Together these used 70 vCPU-minutes."]}}